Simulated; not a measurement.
{"formula": "La2Pd4AgAs3", "space_group": "P-4m2", "property": "electric field gradients and quadrupole couplings", "method": {"name": "r²SCAN", "program": "dft", "known_error": "In our tests on 74 crystals, 83 quadrupole couplings of various elements lay typically 10% from the measured ones, and within 25% four times in five, though small ones can be far off."}, "notes": ["The gradients are for atoms at rest. Vzz is the tensor's principal value of largest size. A coupling is the size of eQVzz/h, for the isotope's tabulated quadrupole moment Q (Stone, IAEA, INDC(NDS)-0833, 2021). A site's number counts its element's sites in the structure's order."], "caution": "Some of these results are doubtful; see the notes after them.", "structure": {"cell": {"a": 4.38, "c": 10.356}, "sites": [["La", "2g", 0, 0.5, 0.2406], ["Pd", "1a", 0, 0, 0], ["Pd", "1b", 0.5, 0.5, 0], ["Pd", "2g", 0, 0.5, 0.6351], ["Ag", "1c", 0.5, 0.5, 0.5], ["As", "1d", 0, 0, 0.5], ["As", "2g", 0, 0.5, 0.8693]], "relaxed_in": "r²SCAN", "starting_structure": "a calculated one from the Alexandria database"}, "values": {"sites": {"La": {"Vzz_1e21_V_per_m2": 1.56, "asymmetry": 0.28, "isotope": "139La", "quadrupole_coupling_size_MHz": 7.77, "highest_NQR_line_MHz": 1.65}, "Pd1": {"Vzz_1e21_V_per_m2": null}, "Pd2": {"Vzz_1e21_V_per_m2": null}, "Pd3": {"Vzz_1e21_V_per_m2": null}, "Ag": {"Vzz_1e21_V_per_m2": 6.43, "asymmetry": 0.0}, "As1": {"Vzz_1e21_V_per_m2": -3.54, "asymmetry": 0.0, "Vzz_axis": "along c", "isotope": "75As", "quadrupole_coupling_size_MHz": 26.6, "highest_NQR_line_MHz": 13.3}, "As2": {"Vzz_1e21_V_per_m2": -3.43, "asymmetry": 0.46, "Vzz_axis": "at right angles to c", "isotope": "75As", "quadrupole_coupling_size_MHz": 25.8, "highest_NQR_line_MHz": 13.3}}}, "ground_state": {"method": "r²SCAN", "program": "dft", "energy_above_hull_meV_per_atom": 73, "magnetic_order": "none"}, "notes_on_the_results": {"notes": ["In 10²¹ V/m², Vzz comes out as +2.98 (asymmetry 0.00) at Pd1, +1.73 (asymmetry 0.00) at Pd2 and +6.54 (asymmetry 0.65) at Pd3. That isn't given as a value, since it's what is left of large parts that cancel, on which our codes have disagreed.", "By Löwdin's projections, As1's p orbital along the axis of Vzz holds 1.27 electrons, and the two across it 1.28 each on average; As2's p orbital along the axis of Vzz holds 1.29 electrons, and the two across it 1.23 each on average. These counts move charge from anions to cations, so they compare only between sites with like neighbours, and to about 0.03 electron. In our tests an imbalance of under 0.2 electron followed the gradient poorly.", "At La and Ag, a coarser mesh of k-points may change the gradient by up to a quarter, or by 0.04 × 10²¹ V/m² where it is small."]}, "run_times": {"this_property": ["r²SCAN single point with electric field gradients, 2 runs (10 atoms): 21 s (968 k-points) and 23 s (1,960 k-points) on 16 vCPUs.", "r²SCAN single point (10 atoms, 432 k-points): 47 s on 4 vCPUs (AMD EPYC).", "Together these used 15 vCPU-minutes."]}}